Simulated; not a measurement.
{"formula": "Ca3La2Sb3O14", "space_group": "C2/m", "property": "magnetic moments under pressure", "method": {"name": "r²SCAN, from cells of slightly less and more volume with the shape and atoms relaxed, at 0 K", "program": "dft", "known_error": "In our tests of r²SCAN on three strongly magnetic metals, the net moment's fall with pressure was within 12% of the measured one in two of them, but three times too small in YFe₂, and in 29 crystals whose d ln m/d ln V was 1 or more, another meta-GGA found no magnetic order in half, and typically differed by a factor of two in the rest."}, "notes": ["The values leave out spin–orbit coupling.", "The remaining notes are on the crystal's structure and ground state.", "Without a U, r²SCAN can turn an insulating oxide or halide with moments into a metal.", "r²SCAN can give a metal moments that are too large, or that the real one lacks, and can choose the wrong order."], "caution": "The crystal's structure or ground state is in some doubt; see the notes after the results.", "structure": {"cell": {"a": 12.985, "b": 7.565, "c": 7.495, "beta": 125.04}, "sites": [["Ca", "2a", 0, 0, 0], ["Ca", "2b", 0, 0.5, 0], ["Ca", "2c", 0, 0, 0.5], ["La", "4f", 0.25, 0.25, 0.5], ["Sb", "2d", 0, 0.5, 0.5], ["Sb", "4e", 0.25, 0.25, 0], ["O", "4i", 0.1225, 0, 0.3785], ["O", "4i", 0.1917, 0, 0.906], ["O", "4i", 0.4078, 0, 0.634], ["O", "8j", 0.1151, 0.3006, 0.6838], ["O", "8j", 0.1355, 0.2628, 0.0874]], "relaxed_in": "r²SCAN", "starting_structure": "a calculated one from the Materials Project"}, "values": {"log_moment_slope_with_log_volume": 0.22, "hydrostatic_bulk_modulus_GPa": 140}, "ground_state": {"method": "r²SCAN", "program": "dft", "energy_above_hull_meV_per_atom": 47, "magnetic_order": "ferromagnetic", "kind_of_order_is_decided_in_this_method": false}, "notes_on_the_results": {"notes": ["With 2% less and more volume (steps of 0.02 in ln V), and the shape and atoms relaxed, in the same magnetic order, the pressure changes by +2.93 and −2.68 GPa, which is a bulk modulus of 140 GPa. Each 1% of volume changes a by 0.41%, b by 0.29% and c by 0.35%, and the angles too.", "The integral of the spin density's size, which is 0.05 μB per atom, changes by −0.45% when squeezed and by +0.44% when stretched, so d ln m/d ln V is 0.22. The net moment doesn't change.", "The remaining notes are on the crystal's structure and ground state.", "The magnetic order is undecided, since the lowest states are too close to rank with confidence.", "The ground state's Fermi level lies about 0.3 eV below a gap of about 3.1 eV, with 1 hole between them for every 22 atoms. A functional without exact exchange, or a high symmetry, can spread out a carrier that the real crystal traps."]}, "run_times": {"this_property": ["r²SCAN relaxation in a fixed cell, 7 runs (22 atoms, 300 k-points, spin-polarised): from 46 s (2 steps) to 83 s (4 steps) on 16 vCPUs (AMD EPYC), summing to 7.8 min."]}}